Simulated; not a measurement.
{"formula": "Sr3Ga2SbO9", "space_group": "P-3m1", "property": "orbital make-up of the electronic states", "method": {"name": "r²SCAN, with Löwdin's projections of the states", "program": "our DFT code", "known_error": "In our tests on 61 crystals, our DFT code and VASP agreed within 0.05 eV on a centre and 1 point on a share nine times in ten, but another choice of orbitals often changes a share by 10 to 60% of itself, and typically moves a centre by 0.1 eV, or by 0.3 for an early metal's d and 0.7 for a metal's p."}, "notes": ["Our DFT code projects the states on free atoms' orbitals, made orthogonal by Löwdin's method, and our own script averages over energy, so counts and shares are approximate.", "A shell's centre is the mean energy of the middle 80% of its filled states, over all its element's atoms, and its marks are the means around their 10% and 90% points. Its count includes its share of the bonds, so a formally empty shell has one too.", "What a shell has below the lowest energy that is counted, as in the 2s bands of N, O and F, is left out, so its count can be short.", "Energies are from the Fermi level, and states are counted down to −12 eV, or −17 for Ga 4s and Sb 5s. A shell may have gaps between its marks, so its centre is a mean and needn't be a level. Weight in a distant band can pull a mark far out, and the centre too.", "Densities of states are of both spins, and are converged to about 5%, except beside narrow peaks and in dips. Those at the Fermi level are averaged over about 0.1 eV, so beside a steep edge they take in its tail.", "The rest of the states lies in shells that aren't named, such as most elements' outer s, or in no orbital, as between the atoms. Most metals' empty p shells aren't projected on, so their neighbours' counts and shares take in part of that weight.", "The empty d shell of Sr is projected on for the shares, and not for the counts.", "The d shell of Sr is wide enough to take in part of the neighbours' states, so its weight at the Fermi level can be too high.", "These states are calculated without spin–orbit coupling, which would split Sb 5p.", "The remaining notes are on the crystal's structure and ground state.", "r²SCAN can give a metal moments that are too large, or that the real one lacks, and can choose the wrong order."], "caution": "The crystal's structure or ground state is in some doubt; see the notes after the results.", "structure": {"cell": {"a": 5.54, "c": 6.849}, "sites": [["Sr", "1a", 0, 0, 0], ["Sr", "2d", "1/3", "2/3", 0.3247], ["Ga", "2d", "1/3", "2/3", 0.8352], ["Sb", "1b", 0, 0, 0.5], ["O", "3e", 0.5, 0, 0], ["O", "6i", 0.1665, 0.8335, 0.6665]], "relaxed_in": "r²SCAN", "starting_structure": "a calculated one from the Alexandria database"}, "values": {"filled_shells": {"Ga 4s": {"electrons_per_atom": 0.4, "centre_eV": -6.34, "lower_mark_eV": -8.8, "upper_mark_eV": -3.6}, "Ga 4p": {"electrons_per_atom": 0.7, "centre_eV": -3.89, "lower_mark_eV": -6.1, "upper_mark_eV": -1.9}, "Sb 5s": {"electrons_per_atom": 0.6, "centre_eV": -8.19, "lower_mark_eV": -10.0, "upper_mark_eV": -5.9}, "Sb 5p": {"electrons_per_atom": 1.1, "centre_eV": -4.78, "lower_mark_eV": -6.5, "upper_mark_eV": -2.4}, "O 2p": {"electrons_per_atom": 5.1, "centre_eV": -2.03, "lower_mark_eV": -5.1, "upper_mark_eV": -0.6}}, "states_at_the_fermi_level_per_eV_per_atom": 0.22, "mean_states_per_eV_per_atom_in_ranges_from_the_fermi_level": {"−1.5 to 0 eV": 0.88, "−0.3 to 0 eV": 0.36, "0 to 0.3 eV": 0.22, "0 to 1.5 eV": 0.044}, "shares_at_the_fermi_level_percent": {"O 2p": 96, "Sr 4d": 2, "the rest": 1}, "states_at_the_fermi_level_per_eV_per_atom_of_its_element": {"Sr 4d": 0.023, "Ga 4s": 0.0, "Ga 4p": 0.004, "Sb 5s": 0.0, "Sb 5p": 0.002, "O 2p": 0.36}}, "ground_state": {"method": "r²SCAN", "program": "our DFT code", "energy_above_hull_meV_per_atom": 59, "magnetic_order": "antiferromagnetic", "kind_of_order_is_decided_in_this_method": false}, "notes_on_the_results": {"notes": ["Within 1.5 eV of the Fermi level the density of states, per eV and atom and averaged over about 0.1 eV, is highest (1.30) at −1.05 eV. It stays above half of that from −2.73 to −0.33 eV, which reaches beyond those 1.5 eV. Within 1.5 eV of the Fermi level it is lowest (0.000) at +1.45 eV.", "The remaining notes are on the crystal's structure and ground state.", "The magnetic order is undecided, since the lowest states are too close to rank with confidence.", "The ground state's Fermi level lies about 0.2 eV below a gap of about 2.4 eV, with 2 holes between them for every 30 atoms. The crystal's carriers and moments are those of holes in its anions' p bands. A functional without exact exchange spreads such holes too far, and so can a hybrid on the same symmetric structure. A real crystal would probably trap them, on single anions or in bonds between two, and not be a magnetic metal."]}, "run_times": {"this_property": ["Our DFT code, r²SCAN single point with density of states, 2 runs (30 atoms, 192 k-points, 980-point k-mesh for the density of states, spin-polarised): 45 to 98 s each on 16 vCPUs.", "Of these, the runs added for the analysis of the shells (methods run: r²SCAN) used 26 vCPU-minutes.", "Of these, the runs added for the analysis of the Fermi level (methods run: r²SCAN) used 12 vCPU-minutes.", "A calculation may also rest on runs that weren't added for it."]}}